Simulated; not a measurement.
{"formula": "(NH4)3Ta2(NH)3Cl7", "space_group": "Cmcm", "property": "lattice thermal conductivity", "of": {"temperature_K": 300}, "method": {"name": "harmonic phonons by finite displacements in r²SCAN+rVV10", "program": "Our DFT code for the forces and phonopy 4.13 for the interpolation, with our own scripts for the force constants and sums", "known_error": "In our tests of r²SCAN, 11 of 136 crystals with a measured structure had an imaginary mode, and in 7 crystals whose lowest mode was at 20i to 73i cm⁻¹, VASP's lay within 9 cm⁻¹ of it."}, "notes": ["The values leave out spin–orbit coupling.", "The remaining notes are on the crystal's structure and ground state.", "The gap in r²SCAN+rVV10 is typically 20 to 30% too narrow, by our tests."], "caution": "The crystal's structure or ground state is in some doubt; see the notes after the results.", "values": {"conductivity_W_per_m_K": null}, "structure": {"cell": {"a": 10.813, "b": 19.012, "c": 7.758}, "sites": [["Ta", "4a", 0, 0, 0], ["Ta", "4c", 0, 0.1746, 0.25], ["N", "4c", 0, 0.5989, 0.25], ["N", "4c", 0, 0.9681, 0.25], ["N", "8f", 0, 0.1054, 0.0687], ["N", "8g", 0.2613, 0.8597, 0.25], ["H", "4c", 0, 0.9147, 0.25], ["H", "8f", 0, 0.1373, 0.5374], ["H", "8f", 0, 0.4331, 0.6439], ["H", "8g", 0.0775, 0.6299, 0.25], ["H", "8g", 0.2045, 0.9028, 0.25], ["H", "8g", 0.1473, 0.3805, 0.25], ["H", "16h", 0.2486, 0.1704, 0.6426], ["Cl", "4c", 0, 0.4387, 0.25], ["Cl", "8e", 0.224, 0, 0], ["Cl", "8f", 0, 0.2686, 0.0225], ["Cl", "8g", 0.2243, 0.1871, 0.25]], "relaxed_in": "r²SCAN+rVV10", "starting_structure": "a measured one from the Crystallography Open Database"}, "ground_state": {"method": "r²SCAN+rVV10", "program": "our DFT code", "energy_above_hull_meV_per_atom": 95, "magnetic_order": "none"}, "notes_on_the_results": {"notes": ["No conductivity was calculated, since the Boltzmann equation needs every phonon to be real.", "There are imaginary modes at 6 of the 6 wavevectors that were calculated. The lowest calculated mode is 432i cm⁻¹ at Γ. It has 97% of its kinetic energy on H, and moves the atoms mostly along a. H moves furthest. So the crystal would distort at 0 K, unless zero-point motion prevents it. Heat can make such a structure stable, which harmonic phonons can't show.", "The remaining notes are on the crystal's structure and ground state.", "The crystal's relaxation moved far from the starting structure.", "Its volume ends 6% larger and its cell's a ends 6% longer than in the measured structure from which it began, which is beyond the usual error."]}, "run_times": {"this_property": ["Our DFT code, r²SCAN+rVV10 single point, 244 runs: from 13 s (60 atoms, 32 k-points) to 2.0 min (120 atoms, 16 k-points) on 16 vCPUs, summing to 2.5 h.", "Our DFT code, r²SCAN DFPT permittivity and Born charges with their ground state (60 atoms, 24 k-points, 80-point k-mesh for the density and further k-points of its own for the field's response): 5.8 min on 16 vCPUs (Intel Xeon).", "phonopy, phonon spectrum and thermal properties from given force constants (60 atoms): 17 s on 4 vCPUs (AMD EPYC).", "phonopy, phonon density of states from given force constants (60 atoms): 5 s on 4 vCPUs (AMD EPYC).", "Together these used 42 vCPU-hours."]}}